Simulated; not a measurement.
{"formula": "Mg6SnO8", "space_group": "Fm-3m", "property": "point defect", "of": {"defect": "Sn on Mg's site"}, "method": {"name": "HSE06 supercell at one k-point, with the atoms held where r²SCAN left them after a search in PBEsol, and corrected for its size", "program": "VASP 6.6.1, with our DFT code for the band gap and the permittivities, and pydefect 0.10.1 for the correction"}, "notes": ["Charges from +2 to 0 were calculated, in a supercell of 90 atoms whose images lie 10.5 Å apart. There, at one mean-value k-point, away from Γ, VASP relaxed eleven defect structures with PBEsol, and then, with r²SCAN, the best at each charge that the defect held. A relaxation stops, often at its first step in the second functional, once it is predicted to gain under 4 meV more in the first or 8 meV in the second, and that gain is counted. One that runs out of steps may have up to 50 meV left. The size correction (after Kumagai and Oba) uses a static permittivity of 9.7.", "VASP then ran HSE06 on three of the defect's structures and on the perfect cell, with the atoms held. Those are the states that were stable in r²SCAN or might become so, and the hybrid hasn't tested any other charge. The valence-band top is the perfect cell's highest level, moved by r²SCAN's step from its k-point to the true top, and the gap of 5.6 eV is HSE06's by our DFT code. These values leave out spin–orbit coupling, which hardly changes the ground state's gap.", "Only the nearest neighbours are listed, so longer bonds may be left out.", "The remaining notes are on the crystal's structure and ground state.", "The gap in r²SCAN is typically 20 to 30% too narrow, by our tests."], "caution": "Some of these results are doubtful; see the notes after them.", "structure": {"cell": {"a": 8.537}, "sites": [["Mg", "24d", 0, 0.25, 0.25], ["Sn", "4a", 0, 0, 0], ["O", "8c", 0.25, 0.25, 0.25], ["O", "24e", 0.2391, 0, 0]], "relaxed_in": "r²SCAN", "starting_structure": "a guess, made by putting other elements into a known structure and scaling its cell"}, "values": {"host_band_gap_eV": 5.57, "stable_charges": [2, 0], "further_charges_may_be_stable": true, "transition_levels": [{"charges": "+2/0", "above_valence_band_eV": 3.95, "below_conduction_band_eV": 1.62}]}, "ground_state": {"method": "r²SCAN", "program": "our DFT code", "energy_above_hull_meV_per_atom": 64, "magnetic_order": "none"}, "notes_on_the_results": {"notes": ["The perfect crystal gains by a distortion that a defect or a carrier set off in another calculation, so it is probably unstable at 0 K, and these numbers are for the undistorted form.", "As the Fermi level rises through the gap, the defect's charge goes from +2 to 0. (+2/0) lies 3.95 eV above the valence-band top and 1.62 eV below the conduction-band bottom. It takes more than one electron at once (negative U), and there the charge +1 lies 0.19 eV higher. No negative state was found to be stable in the gap.", "Counting from the valence-band top, the study from r²SCAN's energies, in the same gap, has (+2/0) at 3.98 eV.", "At a charge of +2, it has 6 O at 2.09 Å, where Mg had 6 O at 2.14 Å. At a charge of 0, it has 6 O at 2.35 Å, where Mg had 6 O at 2.14 Å.", "No run was made at a negative charge, since the search stops where PBEsol shows no level of the defect's own for more electrons, so such a state isn't ruled out.", "HSE06 often makes so wide a gap too narrow, by a few tenths of an eV or, in the widest, by over 2 eV, so levels may lie further from one edge or both than is given, and one just inside the true gap may be missed."], "on_the_method": {"known_error": "This sort of defect wasn't checked systematically, but donors' levels deeper than 0.1 eV were 0.3 eV from measured ones on average, and anion vacancies' 0.5 eV."}}, "run_times": {"this_property": ["Our DFT code, HSE06 single point with band energies (15 atoms, 3×3×3 k-mesh, bands at 1 k-point): 12 s on 16 vCPUs (AMD EPYC).", "Our DFT code, r²SCAN single point with band energies (15 atoms, 5×5×5 k-mesh, bands at 4 k-points): 4 s on 4 vCPUs (AMD EPYC).", "Our DFT code, r²SCAN DFPT Γ-point phonons, permittivity and Born charges with their ground state (15 atoms, 4×4×4 k-mesh, further k-points of its own for the field's response): 16 s on 16 vCPUs (AMD EPYC).", "pydefect, finite-size charge corrections, 10 runs: 2 to 3 s each on 4 vCPUs (AMD EPYC), summing to 24 s.", "Its runs, timed or not, include those on the perfect crystal, and the semilocal search for the defect's structures."]}}